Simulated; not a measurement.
{"formula": "Ba2Pd12Si7", "space_group": "P-6", "property": "optical response and colour of a metal", "method": {"name": "r²SCAN", "program": "dft", "known_error": "In our tests on 21 metals, its reflectance near 633 nm missed the measured one by 4 percentage points in the median, but by 19 to 28 in copper, TiN and AuAl₂, and in an earlier test by 38 in VN."}, "notes": ["The spectrum is that of independent particles, without local fields or spin–orbit coupling. The free electrons' damping isn't calculated, but taken as 0.1 eV. The transitions between bands are smeared by 0.1 eV, and their lifetimes, which would smooth peaks and dips, are left out.", "A reflectance is a flat surface's at normal incidence, and the colour is that of its mirror reflection in daylight. They and ε are means over polarisations. The film is free-standing and has that mean ε, and the sunlight is AM1.5G. The sphere is far smaller than the wavelength, and a value for a range is a mean over photon energy.", "The lowest plasmon is taken as the first energy at which ε₁ rises through zero with an ε₂ under 2, or under 5 if that zero is sharp. The strongest peak of energy loss can lie far higher. Over 8 eV ε₁ often grazes zero, so the plasmon can be many eV wide, and another zero could have counted. Its energy hasn't been tested against measurement."], "values": {"unscreened_plasma_energy_of_free_electrons_eV": 2.53, "least_unscreened_plasma_energy_over_polarisations_eV": 2.09, "polarisation_of_plasmon_and_onset": "along c", "lowest_plasmon_eV": 15.47, "interband_onset_eV": null, "reflectance_percent": {"450 nm": 47, "550 nm": 52, "633 nm": 60, "650 nm": 61}, "permittivity_at_633_nm": {"ε1": -6.6, "ε2": 17}, "interband_ε2": {"0.5 eV": 82, "0.75 eV": 60, "1 eV": 45, "1.25 eV": 32, "1.5 eV": 24, "2 eV": 16, "3 eV": 11, "5 eV": 6.6}, "plasmonic_quality_−ε1/ε2_at_633_nm": 0.38, "colour_CIELAB": {"L*": 78, "a*": 3, "b*": 6, "C*": 7}, "sunlight_absorbed_by_an_opaque_piece_percent": 40, "daylight_through_a_10_nm_film_percent": 31, "width_of_hyperbolic_range_eV": 0.0, "absorption_of_a_small_sphere_in_water_um2_per_um3": {"400 to 700 nm": 20, "700 to 1350 nm": 4.9}, "mean_interband_ε2_from_800_to_2500_nm": 46}, "structure": {"cell": {"a": 10.25, "c": 3.844}, "sites": [["Ba", "1a", 0, 0, 0], ["Ba", "1d", "1/3", "2/3", 0.5], ["Pd", "3j", 0.1004, 0.3898, 0], ["Pd", "3j", 0.402, 0.2145, 0], ["Pd", "3k", 0.0484, 0.7635, 0.5], ["Pd", "3k", 0.5363, 0.0998, 0.5], ["Si", "1e", "2/3", "1/3", 0], ["Si", "3j", 0.0574, 0.6171, 0], ["Si", "3k", 0.2753, 0.0415, 0.5]], "relaxed_in": "r²SCAN", "starting_structure": "a calculated one from the Alexandria database"}, "ground_state": {"method": "r²SCAN", "program": "dft", "energy_above_hull_meV_per_atom": 69, "magnetic_order": "none"}, "notes_on_the_results": {"notes": ["The free electrons' plasma energy is 2.53 eV (2.1 across c and 3.2 along c). The plasmon is given for light polarised along c, where the crystal conducts best. That polarisation's ε₁ first rises through zero at 4.20 eV, but with an ε₂ of 6.9 that is too damped to count as a plasmon. The lowest zero that is sharp, or has little loss, is the plasmon at 15.47 eV.", "For light polarised along c, the ε₂ of the transitions between bands is already over 1 at 0.3 eV, the lowest energy that is looked at, so no onset is given. A clear window, in which it stays under 1 just above the plasmon, is looked for only where the plasmon lies under 5 eV.", "At 633 nm, depending on the polarisation, it reflects 59% across c and 63% along c, a contrast of 4 points.", "The absorption of a small sphere of it in water has no strong, clear peak between 0.5 and 5 eV, but rises to 59 μm² per μm³ by 5 eV. The sphere's plasmon needs ε₁ near −3.5 and a small ε₂.", "From 4.86 eV to 5.91 eV, ε₁ is negative for one polarisation and positive for another, and that is the widest of several such stretches. But to count as hyperbolic it has to be larger in size than ε₂ in both, and no such range is 0.05 eV wide. Within that stretch it comes nearest at 5.00 eV, where ε is 1.1 + 6.6i across c and −0.44 + 6.6i along c."]}, "run_times": {"this_property": ["r²SCAN single point with independent-particle optics (21 atoms, 275 k-points, 308 bands, k·p interpolation between the k-points): 2.1 min on 16 vCPUs (Intel Xeon)."]}}